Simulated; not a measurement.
{"formula": "AuSe2O5", "space_group": "C2/c", "property": "refractive index and optical absorption", "method": {"name": "r²SCAN+rVV10 by independent particles, moved to HSE06's gap, without excitons, local fields, phonons or spin–orbit coupling", "program": "dft", "known_error": "We have no test on magnets, and in our tests on 54 other crystals with direct gaps over 1.2 eV, it missed the refractive index measured below the gap by 3% on average."}, "notes": ["The onsets share the error of HSE06's gap. We have no test on such magnets, and in our tests on 44 magnetic insulators of 3d metals HSE06 missed the measured gap by 0.7 eV on average.", "The remaining notes are on the crystal's structure and ground state.", "Without a U, the gap in r²SCAN+rVV10 of a compound with moments on an open d shell can be several times too narrow.", "r²SCAN+rVV10 can choose the wrong magnetic order, or give one to a crystal that really has none."], "caution": "Some of these results are doubtful; see the notes after them.", "values": {"refractive_index_at_long_wavelengths": 2.25, "electronic_permittivity": 5.07, "refractive_index_at_589_nm": 3.11, "refractive_index_at_589_nm_by_polarisation": {"at 5° from c": 4.59, "nearly perpendicular to the bc plane": 2.28, "along b": 2.46}, "birefringence_at_long_wavelengths": 0.357, "birefringence_at_589_nm": 2.308, "abbe_number": null, "onset_of_direct_absorption_at_1_per_μm_eV": 1.97, "onset_above_band_gap_eV": 0.11, "onset_of_direct_absorption_at_10_per_μm_eV": 2.04, "direct_absorption_at_589_nm_per_μm": 39, "efficiency_of_an_ideal_solar_cell_0.5_μm_thick_by_direct_absorption_percent": 18.0}, "structure": {"cell": {"a": 12.244, "b": 5.807, "c": 7.086, "beta": 108.6}, "sites": [["Au", "4a", 0, 0, 0], ["Se", "8f", 0.1417, 0.4188, 0.326], ["O", "4e", 0, 0.5493, 0.25], ["O", "8f", 0.1324, 0.2423, 0.511], ["O", "8f", 0.1332, 0.2438, 0.1329]], "relaxed_in": "r²SCAN+rVV10", "starting_structure": "a guess, made by putting other elements into another crystal's structure, and relaxing or resizing it with learned potentials"}, "ground_state": {"method": "r²SCAN+rVV10", "program": "dft", "energy_above_hull_meV_per_atom": 56, "magnetic_order": "antiferromagnetic"}, "notes_on_the_results": {"notes": ["Every transition is moved up by 1.23 eV, which makes the least direct gap 1.86 eV, as in HSE06. That is also its band gap, to within 0.02 eV.", "The transition across r²SCAN+rVV10's least direct gap is weak: its Kane energy 2|p|²/m is 0.01 eV, as a mean over polarisations. No transition at that point up to 3.0 eV higher has a mean Kane energy of 1 eV.", "Some polarisation reaches 1 per μm at 1.88 eV, and at 2.00 eV all of them do, a spread of 0.12 eV. The first polarisation lies along b and the last at 4° from c, 90° apart.", "Up to 9 eV, the mean ε₂, smoothed, has peaks of 7.4 at 2.1 eV, 3.1 at 4.6 eV, 4.3 at 5.5 eV and 4.5 at 7.9 eV.", "Light of 589 nm lies above the direct gap, so the index there is the real part of a complex one, which we haven't tested and which can change fast with the wavelength. The mean index doesn't rise from 656 nm to 486, where it is 2.80 and 1.50, so it has no Abbe number.", "The mean indices, the absorption, its onsets and the efficiency are from n and k averaged over the three principal polarisations, whose permittivities are the eigenvalues of the complex tensor. The electronic permittivity is the mean of those eigenvalues in the static limit, and so needn't be the mean index squared. At 589 nm the three polarisations have indices of 2.25, 2.46 and 4.61, and coefficients 4πk/λ of 8.0, 6.1 and 104 per μm. The principal polarisations aren't all linear here, so their indices differ from those of linear ones, which give the birefringence. The onsets that are given for single polarisations are for linear ones, which needn't be these. Where the polarisations differ much, a real film or powder can be far from their mean, depending on its grains' size and orientation. Strong transitions at lower photon energies push at least one polarisation's ε₁ near or below zero there. Local fields and those transitions' lifetimes would move and weaken that resonance, so the values at this wavelength are only rough.", "Sunlight (AM1.5G) offers 18.1 mA/cm² above the band gap of 1.86 eV, of which a film 500 nm thick on a mirror, with no reflection at its front, absorbs 12.7. With only the radiative loss of a perfect absorber with that gap, a film's efficiency would be 18.0%. That is as uncertain as the absorption near the edge.", "The shift exceeds the gap that it corrects, so the strength of the absorption near the edge is uncertain. Where that absorption is strong, the index is uncertain too, even at long wavelengths. In a magnet one shift for all transitions is crude, and those within an ion's own shell, which colour many such crystals, are missing. Local fields would lower the index and the absorption most for light polarised perpendicular to its chains. If p, d or f levels of Au form a band edge, spin–orbit coupling mixes them, which can brighten a weak or forbidden transition, though not one that parity forbids, and can shrink the spread between polarisations."]}, "run_times": {"this_property": ["HSE06 single point with band energies (32 atoms, 18 k-points, bands at 7 k-points, spin-polarised): 74 s on 32 vCPUs (AMD EPYC).", "r²SCAN+rVV10 single point with independent-particle optics, 2 runs (32 atoms, 105 k-points, spin-polarised): 87 s (1 k-point for the optics, 42 empty bands) and 29 min (100 empty bands) on 16 vCPUs (AMD EPYC).", "Together these used 8.7 vCPU-hours."]}}